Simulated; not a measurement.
{"formula": "Fr3CeF7", "space_group": "Cm", "property": "relaxed structure and formation energy", "method": {"name": "r²SCAN+U (U = 1 eV on Ce)", "program": "dft", "known_error": "On oxides and halides of Ce and uranium in our tests, it missed measured formation enthalpies by 0.04 eV per atom on average."}, "notes": ["The values with spin–orbit coupling rest on a further run, with no atom moved. All the others leave it out.", "The hull is built from a list of measured and predicted phases of these elements, in the same method. Most of those were relaxed by a learned potential and then loosely by DFT, which in a few left the potential's cell as it was.", "The energies of the metals with a U, and of O₂, F₂ and Cl₂, each have a shift that is fitted to measured formation enthalpies.", "In our tests on fluorides of Cr and Co, the method favoured the metal's higher valence by about 0.2 eV per metal atom, which bears on the energy above the hull.", "A label such as Fr1 counts that element's sites, in the structure's order.", "The formation energy is relative to bcc Fr (a calculated form, as the solid has never been made), Ce's fitted energy and F₂'s fitted energy.", "Our list of phases has no other structure of this formula, so none was compared.", "Nearly all the compounds of Fr from which the hull is built are copies of like elements' compounds, so a missing competing phase is likelier than usual.", "Francium has no stable isotope, so this crystal is radioactive.", "The formation energy isn't corrected for spin–orbit coupling.", "In our tests on UO₂, CeO₂ and CeF₃, the gap in r²SCAN+U was about 1 to 3 eV too narrow (against the measured gaps in Chen and Kaltsoyannis, J. Phys. Chem. C 126, 11426, 2022; Lukens et al., Chemical Science, 2023; and Itoh et al., Journal of Luminescence, 2009).", "With spin–orbit coupling a gap in r²SCAN+U is usually too narrow, so it needn't be nearer the real one than the gap without."], "structure": {"cell": {"a": 9.552, "b": 9.146, "c": 7.775, "beta": 123.96}, "sites": [["Fr", "2a", 0, 0, 0], ["Fr", "4b", -0.0002, 0.2603, 0.4982], ["Ce", "2a", 0.4549, 0, 0.966], ["F", "2a", 0.1695, 0, 0.7676], ["F", "2a", 0.3714, 0, 0.1825], ["F", "2a", 0.619, 0, 0.8463], ["F", "4b", 0.1245, 0.3341, 0.198], ["F", "4b", 0.3757, 0.2046, 0.7765]], "relaxed_in": "r²SCAN+U (U = 1 eV on Ce)", "before_relaxation": {"source": "a guess, made by putting other elements into another crystal's structure, with its cell estimated from like compounds, by learned potentials and a fit to DFT's volumes", "space_group": "Cm", "cell": {"a": 9.623, "b": 9.189, "c": 7.88, "beta": 125.17}, "sites": [["Fr", "2a", 0, 0, 0], ["Fr", "4b", 0.0011, 0.263, 0.5061], ["Ce", "2a", 0.4581, 0, 0.9763], ["F", "2a", 0.1652, 0, 0.7654], ["F", "2a", 0.3681, 0, 0.1889], ["F", "2a", 0.6285, 0, 0.8631], ["F", "4b", 0.1298, 0.3309, 0.2163], ["F", "4b", 0.3776, 0.2076, 0.782]]}}, "values": {"formation_energy_eV_per_atom": -3.45, "energy_above_hull_meV_per_atom": 0, "band_gap_eV": 3.39, "gap_is_direct": true, "least_direct_gap_eV": 3.39, "density_g_per_cm3": 5.55, "volume_Å3_per_atom": 25.61, "magnetic_order": "none", "band_gap_with_spin_orbit_eV": 3.1, "least_direct_gap_with_spin_orbit_eV": 3.1, "dimensions_of_bonding": 3, "is_polar": true, "nearest_neighbours_Å": {"Ce–F": 2.22, "Fr–F": 2.98}, "neighbours": {"Fr1": "7 F at 3.00 to 3.33 Å", "Fr2": "7 F at 2.98 to 3.23 Å", "Ce": "7 F at 2.22 to 2.26 Å", "F1, F2, F3, F4 and F5": "1 Ce at 2.22 to 2.26 Å and 3 Fr at 2.98 to 3.33 Å"}, "lowest_mixture_of_other_formulas": [{"formula": "Fr2CeF6", "space_group": "P-3m1", "share_of_atoms": 0.818, "formation_energy_eV_per_atom": -3.58, "structure_is_by_analogy": true}, {"formula": "FrF", "space_group": "Fm-3m", "share_of_atoms": 0.182, "formation_energy_eV_per_atom": -2.771, "structure_is_by_analogy": true}], "energy_above_that_mixture_meV_per_atom": -17}, "notes_on_the_results": {"notes": ["DFT reaches this structure both by itself and after a learned potential has taken the relaxation's first steps. No distortion of lower symmetry was looked for, except any that an order of spins or orbitals brings, so the crystal may be unstable against one.", "The relaxed crystal is itself among the listed phases, one built by analogy with a form of Na₃CeF₇.", "No moments survive from a start with parallel spins.", "Occupations of the f shells' natural orbitals, out of 1 for each spin, with U = 1 eV on Ce: Ce, 0.09, 0.07 × 2, 0.04 × 3, 0.03 in both spins.", "The band gap is direct, at the zone-boundary point k = (0, 1, 0). Here k is in the reciprocal axes of the conventional cell."]}, "run_times": {"relaxation_and_ground_state": ["The learned potential PET-MAD, first guess at the structure, which DFT may not use (11 atoms): 10 s on 4 vCPUs (Intel Xeon).", "r²SCAN+U single point, 4 runs (11 atoms): from 9 s (24 k-points) to 37 s (32 k-points, spin-polarised) on 4 vCPUs (AMD EPYC), summing to 1.8 min.", "r²SCAN+U relaxation, 2 runs (11 atoms): 39 s (24 k-points, 6 steps) and 73 s (36 k-points, 8 steps) on 4 vCPUs (AMD EPYC).", "r²SCAN+U single point with band energies, 2 runs (11 atoms, 128 k-points): 12 s (bands at 28 k-points) and 19 s (bands at 90 k-points) on 16 vCPUs (AMD EPYC).", "r²SCAN+U+SOC single point with band energies, 2 runs (11 atoms, 24 k-points): 24 s (bands at 13 k-points) and 4.8 min (with a search for the band edges over many further k-points) on 16 vCPUs.", "Together these used 1.8 vCPU-hours."]}}